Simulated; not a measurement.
{"material": "amorphous Ge₀.₉La₀.₁O₁.₄₂N₀.₃₅ on GaN", "family": "amorphous insulators on GaN and silicon carbide", "design": {"channel": "GaN", "host": "Ge", "guest": "La", "share": 0.1, "nitrogen": 0.2}, "what": "one cell of amorphous Ge₀.₉La₀.₁O₁.₄₂N₀.₃₅", "formula": "La4Ge36N14O57", "method": "Quenched from the melt with the learned potential PET-MAD, which also gave the vibrations, and relaxed with its cell in r²SCAN (our DFT code). The gap with vibrations is from one snapshot, so its difference from the gap at rest is noisy. A gap is at Γ. It passes over one filled level for every 20 anions, and up to as many empty ones that are spread over fewer than ten atoms. The optical permittivity is from r²SCAN in VASP.", "check_against_measurements": {"summary": "Barriers for holes were compared with 18 photoemission values from three groups, mostly of simple oxides on GaN. A change of insulator within one group's values was 0.63 eV off, against 1.03 eV for predicting no change, but among the metal oxides alone it was hardly better than predicting no change. Barriers for electrons failed the same check (1.6 eV off, no better than no change), and oxynitrides, the interface's own dipole and the other properties are unchecked.", "properties": {"barrier for holes": {"bar": "missed, with an error in a change of 0.63 eV, where 0.5 was allowed and predicting no change gives 1.03", "least_change_taken_as_resolved": "0.65 eV"}}, "failed": {"barrier for electrons": "an error in a change of 1.63 eV, against a bar of 0.50 and 1.60 for predicting no change"}}, "known_limit": "Against 12 measured cases on GaN and SiC, ten of this method's conduction edges were within about 0.8 eV, as often high as low. MgO's was about 3 eV too low, and that of an oxide of Al and Ti 1.5 eV too high. So a change in the barrier for electrons between insulators was no better than predicting none.", "caveats": ["By our own rule, a cell is partly crystallised if its cations' strongest Bragg peak is over half a perfect crystal's. Glassy ones have 0.15 to 0.4 of it, and some lie between.", "The hybrid's gaps of these glasses can miss those of real films by about 2 eV either way. Silica's is 9.9 eV against a measured 8.9 (Afanas'ev and Stesmans, 2000), and MgO's barriers on GaN are 2.3 eV for holes and 0.1 for electrons, against a measured 1.2 and 2.8 (Supardan and colleagues, 2019)."], "quench_ps": 14.7, "partly_crystallised": false, "density_g_cm3": 4.097, "optical_permittivity_zz": 3.09, "gap_ev": {"r2scan": 2.969, "hse06": 3.98, "dielectric_dependent_pbe0": 5.392, "dielectric_dependent_pbe0_with_vibrations": 5.036}, "cations": {"Ge": {"anions_around": 4.028, "median_bond_angstrom": 1.775}, "La": {"anions_around": 6.75, "median_bond_angstrom": 2.56}}, "largest_force_left_ev_angstrom": 0.021, "structure_from_learned_potential": {"lattice_angstrom": [[11.961, 0.0, 0.0], [0.0, 11.961, 0.0], [0.0, 0.0, 11.961]], "sites_fractional": [["Ge", 0.5682, 0.9195, 0.8512], ["N", 0.9193, 0.523, 0.9714], ["N", 0.8545, 0.3216, 0.7057], ["La", 0.843, 0.1294, 0.9355], ["Ge", 0.4289, 0.1979, 0.3464], ["Ge", 0.3754, 0.6014, 0.2325], ["Ge", 0.3016, 0.6576, 0.9869], ["N", 0.7817, 0.3215, 0.0343], ["O", 0.0619, 0.4076, 0.6694], ["O", 0.3895, 0.2389, 0.2114], ["O", 0.7373, 0.318, 0.4859], ["N", 0.175, 0.3683, 0.2488], ["Ge", 0.9626, 0.061, 0.6293], ["O", 0.7989, 0.6247, 0.3537], ["Ge", 0.247, 0.249, 0.1809], ["O", 0.7917, 0.1685, 0.3027], ["O", 0.8144, 0.7242, 0.0848], ["O", 0.4564, 0.4315, 0.8702], ["O", 0.0362, 0.085, 0.9655], ["O", 0.9945, 0.034, 0.3535], ["Ge", 0.1204, 0.676, 0.6779], ["O", 0.3674, 0.0675, 0.3758], ["O", 0.4238, 0.1712, 0.6091], ["O", 0.5328, 0.3916, 0.5984], ["O", 0.4042, 0.6616, 0.8799], ["O", 0.2842, 0.0146, 0.9578], ["Ge", 0.9099, 0.1454, 0.3877], ["O", 0.9037, 0.0774, 0.7667], ["Ge", 0.0815, 0.2211, 0.9916], ["O", 0.7288, 0.5376, 0.1287], ["Ge", 0.041, 0.6241, 0.9371], ["N", 0.1904, 0.8882, 0.3182], ["O", 0.6624, 0.1657, 0.6466], ["La", 0.0756, 0.9274, 0.8253], ["Ge", 0.6053, 0.1456, 0.7762], ["Ge", 0.0364, 0.9027, 0.3089], ["La", 0.3625, 0.7805, 0.6658], ["Ge", 0.2353, 0.7609, 0.3996], ["Ge", 0.9087, 0.3997, 0.0646], ["O", 0.9982, 0.7938, 0.3977], ["N", 0.0039, 0.2851, 0.1035], ["O", 0.6244, 0.7688, 0.4403], ["N", 0.8667, 0.1279, 0.5319], ["Ge", 0.1913, 0.4443, 0.6127], ["O", 0.3004, 0.3599, 0.6535], ["O", 0.8202, 0.6718, 0.8602], ["Ge", 0.7405, 0.6837, 0.4782], ["Ge", 0.9626, 0.816, 0.5421], ["O", 0.4715, 0.6015, 0.5039], ["O", 0.1936, 0.1152, 0.2246], ["O", 0.9671, 0.8922, 0.1805], ["Ge", 0.2794, 0.0049, 0.2751], ["Ge", 0.0004, 0.2813, 0.7253], ["O", 0.3797, 0.5884, 0.0889], ["Ge", 0.9277, 0.8172, 0.0628], ["O", 0.4776, 0.0745, 0.7931], ["N", 0.0337, 0.934, 0.601], ["Ge", 0.7849, 0.2385, 0.6007], ["N", 0.2263, 0.2468, 0.0271], ["O", 0.8579, 0.9166, 0.969], ["O", 0.9078, 0.8477, 0.7549], ["O", 0.4974, 0.9116, 0.98], ["Ge", 0.2398, 0.4725, 0.3419], ["Ge", 0.7832, 0.6087, 0.995], ["O", 0.5442, 0.3738, 0.0757], ["O", 0.1715, 0.4521, 0.4686], ["O", 0.6706, 0.0365, 0.8544], ["O", 0.2806, 0.7975, 0.0235], ["O", 0.2753, 0.1779, 0.8015], ["Ge", 0.5181, 0.5662, 0.8615], ["Ge", 0.811, 0.8219, 0.8544], ["N", 0.9289, 0.457, 0.215], ["O", 0.9939, 0.6774, 0.6001], ["O", 0.2875, 0.9677, 0.6847], ["O", 0.0179, 0.2907, 0.8743], ["O", 0.1936, 0.7495, 0.5385], ["Ge", 0.3132, 0.1589, 0.9414], ["O", 0.5722, 0.1901, 0.36], ["Ge", 0.3638, 0.9173, 0.0347], ["Ge", 0.6955, 0.2684, 0.3549], ["O", 0.374, 0.3027, 0.4344], ["Ge", 0.681, 0.3885, 0.1189], ["N", 0.7155, 0.5704, 0.5758], ["Ge", 0.4956, 0.7142, 0.4103], ["O", 0.9918, 0.2665, 0.3692], ["O", 0.0406, 0.6024, 0.7897], ["N", 0.0349, 0.769, 0.9719], ["O", 0.4927, 0.6804, 0.2685], ["Ge", 0.7969, 0.5087, 0.2686], ["O", 0.3761, 0.9583, 0.1734], ["O", 0.1806, 0.5785, 0.9701], ["Ge", 0.0243, 0.3412, 0.248], ["O", 0.8172, 0.7939, 0.534], ["O", 0.6684, 0.8154, 0.8747], ["O", 0.5078, 0.8692, 0.7318], ["N", 0.2435, 0.6318, 0.3108], ["La", 0.8708, 0.5352, 0.7147], ["O", 0.0678, 0.1691, 0.6584], ["N", 0.6878, 0.3957, 0.2736], ["Ge", 0.3528, 0.0902, 0.7092], ["O", 0.6253, 0.2675, 0.8556], ["O", 0.3806, 0.8011, 0.4391], ["Ge", 0.5713, 0.5349, 0.5937], ["O", 0.6457, 0.5605, 0.9337], ["O", 0.1852, 0.7756, 0.7616], ["O", 0.3805, 0.4667, 0.2925], ["Ge", 0.5184, 0.3216, 0.9428], ["O", 0.5252, 0.5987, 0.7191], ["O", 0.4481, 0.1986, 0.9754], ["Ge", 0.4123, 0.3123, 0.5747], ["O", 0.2286, 0.5752, 0.6644]]}, "structure_after_r2scan": {"lattice_angstrom": [[12.147, -0.246, -0.028], [-0.246, 11.759, -0.36], [-0.028, -0.36, 12.158]], "sites_fractional": [["Ge", 0.5604, 0.8963, 0.8458], ["N", 0.9202, 0.5262, 0.9948], ["N", 0.8611, 0.3381, 0.7095], ["La", 0.8304, 0.1276, 0.9363], ["Ge", 0.4264, 0.2007, 0.3381], ["Ge", 0.3826, 0.5969, 0.2291], ["Ge", 0.3088, 0.6379, 0.9793], ["N", 0.7875, 0.3136, 0.0448], ["O", 0.0703, 0.4132, 0.6593], ["O", 0.3868, 0.2357, 0.2058], ["O", 0.7416, 0.3195, 0.4987], ["N", 0.1764, 0.361, 0.2501], ["Ge", 0.9595, 0.0653, 0.637], ["O", 0.8078, 0.6352, 0.3551], ["Ge", 0.2466, 0.2447, 0.1747], ["O", 0.7864, 0.1563, 0.3207], ["O", 0.8073, 0.728, 0.096], ["O", 0.4769, 0.4008, 0.8744], ["O", 0.0265, 0.0964, 0.9516], ["O", 0.0004, 0.0348, 0.3713], ["Ge", 0.1004, 0.6717, 0.7021], ["O", 0.366, 0.066, 0.3592], ["O", 0.4386, 0.202, 0.615], ["O", 0.5316, 0.4171, 0.562], ["O", 0.4116, 0.6228, 0.8765], ["O", 0.2755, 0.005, 0.9402], ["Ge", 0.9102, 0.1438, 0.3959], ["O", 0.8873, 0.0784, 0.7663], ["Ge", 0.0827, 0.2335, 0.9836], ["O", 0.74, 0.5279, 0.1452], ["Ge", 0.0381, 0.6206, 0.95], ["N", 0.1865, 0.8871, 0.3023], ["O", 0.6686, 0.1676, 0.6492], ["La", 0.0451, 0.9269, 0.8331], ["Ge", 0.6095, 0.1283, 0.769], ["Ge", 0.0364, 0.9041, 0.3103], ["La", 0.3297, 0.8055, 0.638], ["Ge", 0.2366, 0.7661, 0.38], ["Ge", 0.9127, 0.4012, 0.076], ["O", 0.9998, 0.7937, 0.3938], ["N", 0.0079, 0.2887, 0.1008], ["O", 0.6305, 0.7856, 0.4341], ["N", 0.8736, 0.1333, 0.5386], ["Ge", 0.1946, 0.4571, 0.6047], ["O", 0.3099, 0.3891, 0.645], ["O", 0.8089, 0.6571, 0.8788], ["Ge", 0.7434, 0.7038, 0.4712], ["Ge", 0.9756, 0.8156, 0.5388], ["O", 0.4725, 0.6422, 0.5331], ["O", 0.1887, 0.1101, 0.2127], ["O", 0.9597, 0.9024, 0.1876], ["Ge", 0.2745, 0.0037, 0.2581], ["Ge", 0.0043, 0.3011, 0.7312], ["O", 0.3825, 0.5823, 0.0868], ["Ge", 0.9225, 0.8182, 0.07], ["O", 0.4761, 0.0716, 0.7716], ["N", 0.029, 0.9359, 0.621], ["Ge", 0.7909, 0.242, 0.6082], ["N", 0.2275, 0.2428, 0.0233], ["O", 0.8524, 0.9111, 0.9749], ["O", 0.8836, 0.8239, 0.7622], ["O", 0.4925, 0.9218, 0.9712], ["Ge", 0.2435, 0.4746, 0.3367], ["Ge", 0.7815, 0.5995, 0.0135], ["O", 0.5541, 0.3502, 0.0876], ["O", 0.1794, 0.4653, 0.4636], ["O", 0.6651, 0.0112, 0.8341], ["O", 0.2878, 0.783, 0.9983], ["O", 0.2818, 0.183, 0.7977], ["Ge", 0.5325, 0.5429, 0.8731], ["Ge", 0.7947, 0.8072, 0.8673], ["N", 0.9373, 0.4563, 0.2273], ["O", 0.9933, 0.6783, 0.6033], ["O", 0.2955, 0.9928, 0.6355], ["O", 0.0338, 0.3159, 0.876], ["O", 0.1845, 0.7592, 0.5095], ["Ge", 0.3099, 0.1531, 0.9337], ["O", 0.5669, 0.1965, 0.3596], ["Ge", 0.3575, 0.9148, 0.0153], ["Ge", 0.6976, 0.2656, 0.3677], ["O", 0.3627, 0.2993, 0.4297], ["Ge", 0.6881, 0.3764, 0.1328], ["N", 0.7131, 0.5951, 0.5647], ["Ge", 0.4987, 0.7271, 0.4152], ["O", 0.9894, 0.267, 0.3662], ["O", 0.0229, 0.5981, 0.8008], ["N", 0.03, 0.7699, 0.9824], ["O", 0.5021, 0.6699, 0.2787], ["Ge", 0.808, 0.5066, 0.2809], ["O", 0.3653, 0.9571, 0.154], ["O", 0.1771, 0.5713, 0.9639], ["Ge", 0.0269, 0.3374, 0.2487], ["O", 0.83, 0.8116, 0.5283], ["O", 0.6535, 0.7954, 0.8826], ["O", 0.4884, 0.8398, 0.7347], ["N", 0.2503, 0.6298, 0.2977], ["La", 0.8421, 0.551, 0.7083], ["O", 0.0626, 0.1766, 0.6758], ["N", 0.7008, 0.3883, 0.2851], ["Ge", 0.3598, 0.1102, 0.6944], ["O", 0.6404, 0.2362, 0.8749], ["O", 0.382, 0.8106, 0.4237], ["Ge", 0.5744, 0.5592, 0.5976], ["O", 0.6412, 0.5487, 0.9692], ["O", 0.1677, 0.7925, 0.7593], ["O", 0.3825, 0.4645, 0.2913], ["Ge", 0.5309, 0.2972, 0.9525], ["O", 0.5917, 0.5625, 0.7437], ["O", 0.4459, 0.1785, 0.9742], ["Ge", 0.4128, 0.3314, 0.563], ["O", 0.2174, 0.5956, 0.6639]]}, "run_times": ["r²SCAN and HSE06 on the channel's crystal in our DFT code (4 atoms): 11 s on 16 vCPUs (Intel Xeon).", "melt, quench and vibrations of the glass with PET-MAD, 6 runs (111 atoms): 2,369 to 2,764 s each on 4 vCPUs (AMD EPYC).", "r²SCAN relaxation of the glass in our DFT code, 6 runs (111 atoms): 261 to 869 s each on 16 vCPUs (AMD EPYC, Intel Xeon).", "levels of the glass in our DFT code, once with HSE06 and twice with dielectric-dependent PBE0, 6 runs (111 atoms): 520 to 758 s each on 16 vCPUs (AMD EPYC, Intel Xeon).", "melt and quench of the insulator on the channel with PET-MAD, 10 runs (290 atoms): 1,099 to 2,039 s each on 16 vCPUs (AMD EPYC).", "r²SCAN relaxation of the stack in our DFT code, 10 runs (380 atoms): 411 to 968 s each on 16 vCPUs (AMD EPYC, Intel Xeon)."]}